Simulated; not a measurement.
{"formula": "K3Ce3PuS8", "space_group": "R-3m", "property": "Bader charges", "method": {"name": "r²SCAN+rVV10, with Bader's analysis of the density", "program": "our DFT code", "known_error": "In our tests on over 100 crystals, our DFT code's and VASP's mean charges of an element differed by 0.01 e in the median, and by about 0.3 e at most, in perchlorates, where our DFT code's match a calculation with all the electrons."}, "notes": ["Sites are numbered by element in the order of the structure's list, and are given only where an element's atoms differ by 0.05 e or more.", "A Bader charge is not an oxidation state: in a salt it's usually smaller, and in an alloy it also counts how the atoms share the space.", "Our own script averages the atoms' charges, and gives any maximum of the density on a bond between two like atoms of a non-metal or metalloid to those atoms.", "Electrons between the atoms, as in an electride, count as an atom's unless the density has a maximum there.", "The values leave out spin–orbit coupling.", "The remaining notes are on the crystal's structure and ground state.", "r²SCAN leaves the 4f electron of trivalent Ce at the Fermi level, which can make an insulator a metal. A partly filled 4f shell has several states in r²SCAN, and a calculation can end in one that is up to 0.1 eV per atom above the lowest.", "A partly filled 5f shell has several states in r²SCAN, and a calculation can end in one that is up to 0.1 eV per atom above the lowest, with another gap and another ranking of the magnetic orders.", "r²SCAN+rVV10 can give a metal moments that are too large, or that the real one lacks, and can choose the wrong order."], "caution": "The crystal's structure or ground state is in some doubt; see the notes after the results.", "structure": {"cell": {"a": 8.307, "c": 21.878}, "sites": [["K", "9d", 0.5, 0, 0.5], ["Ce", "9e", 0.5, 0, 0], ["Pu", "3a", 0, 0, 0], ["S", "6c", 0, 0, 0.2638], ["S", "18h", 0.1635, 0.8365, 0.0666]], "relaxed_in": "r²SCAN+rVV10", "starting_structure": "a calculated one from the Alexandria database"}, "values": {"mean_charges_e": {"K": 0.82, "Ce": 1.93, "Pu": 1.89, "S": -1.27}, "charges_of_unlike_sites_e": {"S1": -1.31, "S2": -1.25}, "mean_basin_volumes_Å3": {"K": 21.8, "Ce": 20.1, "Pu": 19.9, "S": 35.0}}, "ground_state": {"method": "r²SCAN+rVV10", "program": "our DFT code", "energy_above_hull_meV_per_atom": 17, "magnetic_order": "ferromagnetic", "kind_of_order_is_decided_in_this_method": false}, "notes_on_the_results": {"notes": ["The basins leave out 2% of the cell, where the density is under 0.001 electrons per bohr³.", "The remaining notes are on the crystal's structure and ground state.", "The ground state's moments on plutonium are the spins alone, without the orbital moments that spin–orbit coupling brings. The real moments on plutonium, and their order, may be quite different, or they may vanish.", "The magnetic order is undecided, since the lowest states are too close to rank with confidence.", "The ground state's Fermi level lies less than 0.1 eV below a gap of about 0.5 eV, with 1 hole between them for every 15 atoms. r²SCAN puts the filled 5f levels of plutonium too high and the empty ones too low, which can close a gap, and then makes its magnetic order unreliable."]}, "run_times": {"this_property": ["Our DFT code, r²SCAN+rVV10 single point with Bader charges (15 atoms, 192 k-points, spin-polarised): 30 min on 16 vCPUs (Intel Xeon)."]}}